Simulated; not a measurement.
{"formula": "NdTe2Se", "space_group": "Cmcm", "property": "surface energy and work function", "of": {"face": "(0 1 0)", "termination": "2 Te, with Nd at 2.64 Å beneath it as cut"}, "method": {"name": "r²SCAN+rVV10 on a slab", "program": "our DFT code", "known_error": "In our r²SCAN tests, work functions were 0.2 eV too low on average and up to 0.7 (37 faces of 16 crystals), and five elements' mean surface energies within 21% of measurement; compounds' are untested."}, "notes": ["The surface stress is rough: in our test on one face of a metal, it went from 0.8 to 1.9 N/m with the mesh and the thickness.", "Layers, chains or molecules can stay where the learned potential left them, with forces under the limit, so the outer atoms' moves are unsure.", "The cut breaks no bond between nearest neighbours.", "The slab is bare and stoichiometric. A learned potential (PET-OMat) chose its cut and starting positions, from which r²SCAN+rVV10 relaxed it. A reconstruction may have been missed, and no other thickness was tried.", "The values leave out spin–orbit coupling.", "The remaining notes are on the crystal's structure and ground state.", "Nd is calculated as trivalent, with its 4f electrons held in the core, so their moment and levels are left out. Its PAW file is pslibrary's, regenerated with an added f projector that was set by agreement with VASP.", "The ground state's values with spin–orbit coupling are our DFT code's without it, plus the changes that VASP finds in r²SCAN, since our DFT code can't add it with our PAW files that hold 4f electrons in the core."], "caution": "The crystal's structure or ground state is in some doubt; see the notes after the results.", "structure": {"cell": {"a": 4.235, "b": 25.397, "c": 4.321}, "sites": [["Nd", "4c", 0, 0.1777, 0.25], ["Te", "4c", 0, 0.5738, 0.25], ["Te", "4c", 0, 0.9261, 0.25], ["Se", "4c", 0, 0.2953, 0.25]], "relaxed_in": "r²SCAN+rVV10", "starting_structure": "a calculated one from the Materials Project", "slab": {"atoms": 8, "thickness_A": 12.7, "surface_cell": {"a": 4.32, "b": 4.23, "gamma": 90.0}}}, "values": {"surface_energy_J_per_m2": 0.19, "cleavage_energy_meV_per_A2": 23.7, "work_function_eV": 4.89, "tensile_surface_stress_averaged_over_directions_N_per_m": 0.0, "outer_atoms_move_out_from_slab_middle_A": {"Te": 0.01}}, "ground_state": {"method": "r²SCAN+rVV10", "program": "our DFT code", "energy_above_hull_meV_per_atom": 5, "magnetic_order_without_4f_moments": "none"}, "notes_on_the_results": {"notes": ["The remaining notes are on the crystal's structure and ground state.", "The crystal lies 5 meV per atom above another structure of this formula, one from the Materials Project in space group Cmcm too, with much the same sites.", "The lower structure of this formula is probably the crystal itself, calculated on other k-points, so the energy above the hull may be only their error."]}, "run_times": {"this_property": ["The learned potential PET-OMat, first guess at the structure, which DFT may not use (8 atoms): 11 s on 4 vCPUs (AMD EPYC).", "The learned potential PET-OMat, screening and relaxations of candidate slabs (at most 112 atoms, 14 faces): 2.2 min on 16 vCPUs (AMD EPYC).", "Our DFT code, r²SCAN+rVV10 relaxation in a fixed cell (8 atoms, 81 k-points, cell with vacuum, 3 steps): 12 s on 16 vCPUs (AMD EPYC).", "Our DFT code, r²SCAN+rVV10 single point (8 atoms, 169 k-points, cell with vacuum): 41 s on 4 vCPUs (AMD EPYC).", "Our DFT code, r²SCAN+rVV10 single point (8 atoms, 1,014 k-points): 21 s on 16 vCPUs (AMD EPYC).", "Together these used 48 vCPU-minutes."]}}